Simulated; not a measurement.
{"step": "CHCHCHCHCHCCHCH* → CHCHCHCHCCHCH* + CH*", "face": "η₂-CuAl(001)", "about": "Part of a network of reactions for the thermal atomic layer deposition of CuAl on itself. The slab was cut from the crystal at rev-vdW-DF2's lattice (a = 12.064, b = 4.085, c = 6.914 Å), and is 11.3 Å thick, with its lowest 70% of atoms held and Al and Cu outermost. That cell is monoclinic, with β = 124.9°. In rev-vdW-DF2 it had the lowest surface energy of 43 endings of 6 low-index faces that aren't polar, each in its smallest cell, at chemical potentials midway between those of the film's equilibria with its two neighbouring solids. In rev-vdW-DF2's tests of this slab with Cl, CO and an adatom, a finer k-mesh than the energies' moved an energy of adsorption by up to 0.02 eV (1.6%), a wider cell (where the site was the same) by 0.01 eV (1.1%), and more held layers by 0.05 eV (3.6%), where the percentages are of those energies' mean size. The film is taken to be this form of the crystal, though it may grow in another, or be amorphous.", "method": "Plane-wave PAW DFT in our DFT code. rev-vdW-DF2 made the structures and vibrations, from starts that learned potentials proposed, and r²SCAN+rVV10, optB88-vdW and RPBE are single points on those structures. optB88-vdW is close kin to rev-vdW-DF2, so their agreement shows little, and RPBE has no dispersion, so it binds large fragments too weakly. A star marks what is adsorbed. Each fragment is alone in its cell on a clean face, where a film that grows is crowded and rough. Energies are electronic, with no zero-point energy unless they say so. The slab is Al60Cu55, with its lowest 80 atoms held, in a cell of 1.23 nm² by 30 Å, with a dipole correction. Its k-mesh is 2×2 shifted for structures and 3×3 shifted for energies, which are extrapolated from a Gaussian smearing of 0.2 eV. Each energy had a search for lower electronic states. rev-vdW-DF2's also tested for a magnet, and the other methods have spin only where it found one. Wavenumbers are with the slab held still, so by the reduced mass the stretch of a bond to one of its atoms is too low, by up to about half where that atom is much the lighter. Reactants and products are each at their lowest found, and apart, from runs that aren't among those timed here. Atoms count as bonded within 1.22 times the sum of their covalent radii plus 0.1 Å, and hollows of different stacking aren't told apart.", "search": "The learned potential PET-MAD began 18 scans and 40 guesses with the bonds half made, and refined the lowest, which it also tried at 24 other places. Another learned potential climbed from 32 copies of the lowest tops. DFT tried 2 of the lowest paths, and a lower one may exist. Moves between sites and conformers are taken to be faster than the step. One calculator jumped between all these structures, which is the likely cause of any warning on its trajectory's energy.", "known_errors": ["Against 15 barriers of small molecules on Ru, Rh, Ir and NiAl, derived from measurements (three are those of functionals that match molecular beams, one of them RPBE), the mean absolute error was 0.41 eV (46% of the mean size) in rev-vdW-DF2, 0.50 (55%) in r²SCAN+rVV10, 0.35 (39%) in optB88-vdW and 0.16 (18%) in RPBE. On average rev-vdW-DF2 put the 7 from the gas 0.56 eV (77%) too low, the 5 splittings on the surface 0.29 eV (31%) too low and the 3 recombinations 0.28 eV (22%) too high. In rev-vdW-DF2, 29 differences between them of over 0.2 eV (0.87 on average) were 58% off, and 86% had the right sign. So rev-vdW-DF2 missed our pass mark (0.2 eV and 25%, with differences under 50% off and 85% right in sign). RPBE met it. Trends between faces are barely tested. No measured case had a halogen, a precursor or a large ligand, or was on Mo or a silicide.", "A random 162 steps were searched again on PET-MAD alone, about three times as hard and from another seed. In rev-vdW-DF2 its top was over 0.1 eV lower (about 14% of a typical barrier) in 24, and that much higher in 11. Only 10 of the lower ones were converged saddles that lead to the products, and those were at most 0.5 eV lower.", "As a test of the program alone, VASP made r²SCAN+rVV10 single points on the same structures for 1099 steps of smaller fragments without spin. Its barriers differed from our DFT code's by a mean 0.004 eV (0.6% of their mean size), and by at most 0.03."], "outcome": "The top is a saddle that was converged on DFT's forces, with a negative curvature along its mode. DFT relaxations from its two sides gave the structures before and after it. Those could stop at 0.05 eV/Å, so either may be a shelf and no true minimum.", "top_above_the_reactants_eV": {"rev-vdW-DF2": 1.57, "r²SCAN+rVV10": 1.34, "optB88-vdW": 1.66, "RPBE": 1.71, "range": "0.37 eV, 24% of their mean size (0.32 eV without RPBE)"}, "reaction_energy_eV": {"rev-vdW-DF2": 0.39, "r²SCAN+rVV10": 0.2, "optB88-vdW": 0.4, "RPBE": 0.47, "range": "0.27 eV, 74% of their mean size (0.20 eV without RPBE)", "signs": "agree"}, "rates": {"about": "By transition-state theory, at kT/h over the highest in free energy of the top and the two sides, with no tunnelling, diffusion or count of equivalent paths. Where two fragments meet, a constant is per site, and is to be multiplied by both coverages. The adsorbate's atoms vibrate harmonically on a rigid slab, with imaginary modes and those under 50 cm⁻¹ raised to that, which understates the entropy of what is loosely bound.", "°C": [200, 300, 400], "forward": {"rev-vdW-DF2_zero_point_change_to_the_top_eV": -0.07, "rev-vdW-DF2_prefactor_over_the_top_at_300_°C_per_s": "3.5e+12", "log10_rate_constant_per_s": {"rev-vdW-DF2": [-3.5, -0.7, 1.3], "r²SCAN+rVV10": [-1.0, 1.4, 3.1], "optB88-vdW": [-4.5, -1.5, 0.6], "RPBE": [-5.0, -1.9, 0.3], "range": [4.0, 3.3, 2.8], "range_without_RPBE": [3.5, 2.9, 2.5]}}, "backward": {"rev-vdW-DF2_zero_point_change_to_the_top_eV": 0.0, "rev-vdW-DF2_prefactor_over_the_top_at_300_°C_per_s": "7.2e+12", "log10_rate_constant_per_s": {"rev-vdW-DF2": [0.1, 2.4, 4.0], "r²SCAN+rVV10": [0.6, 2.8, 4.3], "optB88-vdW": [-0.6, 1.7, 3.4], "RPBE": [-0.4, 2.0, 3.6], "range": [1.2, 1.1, 0.9], "range_without_RPBE": [1.2, 1.1, 0.9]}}}, "in_rev-vdW-DF2": {"apart": {"CHCHCHCHCHCCHCH*": "C to 1 Al and 1 Cu; C to 2 Al; C to 1 Al (×2)", "CH*": "C to 2 Al and 2 Cu", "CHCHCHCHCCHCH*": "C to 2 Al (×2); C to 1 Al and 1 Cu; C to 1 Cu; C to 1 Al"}, "along_the_path": {"before": {"eV_against_the_top_on_the_structures_mesh": -1.0, "parting_C12–C14_Å": 1.47, "bonded": "C to 1 Al and 1 Cu; C to 2 Al; C to 1 Al (×2); C to 1 Cu; C to 2 Al and 1 Cu"}, "top": {"eV_against_the_top_on_the_structures_mesh": 0.0, "parting_C12–C14_Å": 2.06, "bonded": "C to 1 Al and 1 Cu; C to 2 Al; C to 1 Al (×2); C to 1 Cu; C to 2 Al and 1 Cu"}, "after": {"eV_against_the_top_on_the_structures_mesh": -1.1, "parting_C12–C14_Å": 3.4, "bonded": "C to 1 Al and 1 Cu (×2); C to 2 Al; C to 1 Al; C to 1 Cu; C to 2 Al and 2 Cu"}}, "at_the_top": {"bonds_to_the_slab_Å": {"C1–Al(s)": [1.99], "C1–Cu(s)": [2.24], "C5–Al(s)": [2.04, 2.27], "C6–Al(s)": [2.49], "C8–Al(s)": [2.15], "C12–Cu(s)": [2.01], "C14–Al(s)": [2.01, 2.01], "C14–Cu(s)": [2.06]}, "own_bonds_Å": {"C1–C3": 1.39, "C3–C5": 1.48, "C5–C6": 1.4, "C6–C8": 1.47, "C8–C10": 1.49, "C10–C12": 1.36}, "bader_charge_e": -3.84, "bader_charges_e": {"C1": -0.75, "C3": -0.1, "C5": -0.83, "C6": -0.15, "C8": -0.46, "C10": -0.04, "C12": -0.22, "C14": -1.43}, "work_function_eV": {"clean": 4.09, "with_it": 3.81}, "d_band_centre_of_the_bonded_atoms_when_clean_eV": -3.45, "largest_move_of_a_slab_atom_Å": 0.71, "wavenumbers_cm-1": "444i 124 158 166 202 269 298 320 348 374 396 432 452 469 527 559 593 669 691 740 749 799 863 883 905 913 958 1016 1067 1158 1172 1246 1276 1294 1325 1391 1412 1485 2925 2938 2963 2982 2987 3001 3049", "structure_Å": "C1 0.00 0.00 1.77; H2 0.04 0.89 2.41; C3 0.94 -0.97 2.11; H4 1.66 -0.72 2.91; C5 0.97 -2.38 1.67; C6 2.06 -3.13 2.15; H7 2.85 -2.56 2.67; C8 2.29 -4.59 2.17; H9 3.19 -4.78 2.76; C10 1.21 -5.51 2.60; H11 1.44 -6.07 3.52; C12 0.09 -5.92 1.94; H13 -0.54 -6.67 2.41; C14 -1.36 -4.77 1.03; H15 -1.73 -4.68 2.06; Al(s) -1.13 0.17 0.14; Cu(s) 1.43 0.39 0.09; Al(s) 2.42 -1.94 -0.02; Al(s) -0.46 -3.09 0.40; Al(s) 2.67 -5.41 0.22; Cu(s) 0.11 -5.72 -0.06; Al(s) -2.41 -6.04 -0.11"}}, "run_times": ["a search for a fragment's poses with the learned potential PET-MAD (130 atoms): 1,328 s on 16 vCPUs (AMD EPYC).", "a search for a step's saddles with the learned potential PET-MAD (130 atoms): 2,470 s on 16 vCPUs (Intel Xeon).", "rev-vdW-DF2 search for a saddle and its ends in our DFT code, with the learned potential PET-MAD choosing the steps (130 atoms): 1,000 s on 16 vCPUs (AMD EPYC).", "rev-vdW-DF2 relaxation of a slab in our DFT code (115 atoms): 109 s on 16 vCPUs (Intel Xeon).", "rev-vdW-DF2 single point on a slab in our DFT code, with a search for lower electronic states, 3 runs (115 to 130 atoms): 36 to 521 s each on 16 vCPUs (AMD EPYC).", "r²SCAN+rVV10 single point on a slab in our DFT code, with a search for lower electronic states, 2 runs (115 to 130 atoms): 228 to 502 s each on 16 vCPUs (AMD EPYC, Intel Xeon).", "optB88-vdW single point on a slab in our DFT code, with a search for lower electronic states, 2 runs (115 to 130 atoms): 87 to 135 s each on 16 vCPUs (AMD EPYC, Intel Xeon).", "RPBE single point on a slab in our DFT code, with a search for lower electronic states, 2 runs (115 to 130 atoms): 85 to 127 s each on 16 vCPUs (AMD EPYC, Intel Xeon).", "searches for saddles and their ends with a learned potential, and not DFT (130 atoms): 27 s on one shared H100.", "rev-vdW-DF2 force constants of an adsorbate by finite differences in our DFT code, 3 runs (130 atoms): 776 to 1,293 s each on 16 vCPUs (AMD EPYC, Intel Xeon)."]}